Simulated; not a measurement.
{"formula": "W3Te4S2", "space_group": "P3m1", "property": "band gap", "method": {"name": "HSE06, without phonons or spin–orbit coupling, but for the values that name the coupling", "program": "dft", "known_error": "In our tests HSE06 closed several narrow gaps, of up to 0.3 eV, and an optical one of 0.75 eV. A zero can also be false where the real crystal has a lower symmetry."}, "notes": ["The calculation keeps the crystal's symmetry, so it could miss a gap that needs orbitals or charges to order, or atoms to pair."], "caution": "The crystal's structure or ground state is in some doubt; see the notes after the results.", "values": {"band_gap_eV": 0.0, "band_gap_with_spin_orbit_eV": 0.0}, "structure": {"cell": {"a": 3.399, "c": 21.181}, "sites": [["W", "1a", 0, 0, 0], ["W", "1a", 0, 0, 0.3441], ["W", "1b", "1/3", "2/3", 0.6578], ["Te", "1a", 0, 0, 0.5702], ["Te", "1a", 0, 0, 0.7455], ["Te", "1b", "1/3", "2/3", 0.0876], ["Te", "1b", "1/3", "2/3", 0.9123], ["S", "1b", "1/3", "2/3", 0.2737], ["S", "1b", "1/3", "2/3", 0.4146]], "relaxed_in": "r²SCAN+rVV10", "starting_structure": "a calculated one from the Alexandria database"}, "ground_state": {"method": "r²SCAN+rVV10", "program": "dft", "energy_above_hull_meV_per_atom": 112, "band_gap_eV": 0.0, "band_gap_with_spin_orbit_eV": 0.0, "magnetic_order": "none"}, "notes_on_the_results": {"notes": ["The bands touch, cross or nearly do, so any gap is under 0.05 eV.", "The band edges aren't followed once the gap has closed, so how far the bands overlap or have crossed is unknown.", "When HSE06 is made self-consistent with spin–orbit coupling, any gap is still under 0.05 eV.", "The remaining notes are on the crystal's structure and ground state.", "The ground state's bands, in r²SCAN+rVV10, touch or overlap only slightly, and that functional can close a real gap."]}, "run_times": {"this_property": ["HSE06 single point with band energies (9 atoms, 144 k-points, bands at 7 k-points): 83 s on 16 vCPUs (Intel Xeon).", "HSE06 single point (9 atoms, 144 k-points): 50 s on 16 vCPUs (Intel Xeon).", "HSE06+SOC single point with band energies, 2 runs (9 atoms, 144 k-points): 8.2 min (bands at 3 k-points) and 13 min (bands at 14 k-points) on 32 vCPUs (Intel Xeon).", "Together these used 12 vCPU-hours."]}}